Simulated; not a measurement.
{"formula": "MnCO3", "space_group": "R-3c", "property": "dielectric response", "method": {"name": "PBEsol+U (U = 3.9 eV on Mn) perturbation theory, at 0 K, in its magnetic order", "program": "dft", "known_error": "In our tests of PBEsol on magnetic insulators, nearly all with a U, the electronic permittivity was typically 17% above the measured one (17 crystals, whose mean errors ran from 5 to 40%), and the static one typically 15% off, mostly too high, and at worst by about 43% (19, many measured at room temperature)."}, "notes": ["The indices and the reflectance, at normal incidence, hold well below the gap and above the vibrations, and the polarisability is by Clausius and Mossotti's relation. A single permittivity is a mean over directions, and the single index and the reflectance follow from the mean electronic permittivity. The principal indices are listed lowest first, and the birefringence is their spread.", "Tensors have x along a and y in the plane of a and b, and a Born tensor is that of the atom at its site's listed position, with a row for each direction of the field.", "The listed frequencies are harmonic, at Γ and transverse, with each degenerate set given once. Stability away from Γ wasn't calculated.", "The remaining notes are on the crystal's structure and ground state.", "In our tests on oxides of divalent Mn or Ni, the gap in r²SCAN with a U was mostly too narrow, by up to 1.8 eV.", "r²SCAN+U can choose the wrong magnetic order, or give one to a crystal that really has none."], "structure": {"cell": {"a": 4.788, "c": 15.629}, "sites": [["Mn", "6b", 0, 0, 0], ["C", "6a", 0, 0, 0.25], ["O", "18e", 0.2686, 0, 0.25]], "relaxed_in": "r²SCAN+U (U = 1.7 eV on Mn)", "starting_structure": "a measured one from the Crystallography Open Database"}, "values": {"static_permittivity": 9.53, "electronic_permittivity": 3.34, "ionic_permittivity": 6.19, "refractive_index": 1.83, "principal_refractive_indices": [1.666, 1.901, 1.901], "birefringence": 0.235, "reflectance_below_the_gap": 0.086, "electronic_polarisability_Å3_per_formula_unit": 5.39, "static_permittivity_tensor": [[9.96, 0, 0], [0, 9.96, 0], [0, 0, 8.67]], "electronic_permittivity_tensor": [[3.62, 0, 0], [0, 3.62, 0], [0, 0, 2.78]], "born_charges_e": [{"site": "Mn", "mean": 2.53, "tensor": [[2.58, 0.23, 0], [-0.23, 2.58, 0], [0, 0, 2.42]]}, {"site": "C", "mean": 2.34, "tensor": [[3.38, 0, 0], [0, 3.38, 0], [0, 0, 0.26]]}, {"site": "O", "mean": -1.62, "tensor": [[-2.72, 0, 0], [0, -1.25, -0.3], [0, -0.24, -0.9]]}], "infrared_active_frequencies_cm-1": [139, 155, 188, 277, 305, 699, 816, 1393], "permittivity_that_each_adds": [1.54, 1.03, 1.08, 1.58, 0.39, 0.02, 0.03, 0.53], "other_optical_frequencies_cm-1": [180, 234, 240, 280, 363, 693, 821, 1075, 1075, 1412], "highest_polar_longitudinal_frequency_cm-1": 1544}, "measured": ["The measured highest Raman-active phonon that isn't an LO mode is 1414 cm⁻¹, at room temperature, by Raman scattering, on a single crystal (Liang et al., Minerals, 2023).", "The measured static permittivity is 8.26, at 900 MHz, and up to 8.83 at lower frequencies, at room temperature, by impedance in a coaxial waveguide, on a powdered mineral (Church et al., Bureau of Mines Report of Investigations 9194, 1988).", "The measured refractive index is 1.816, for light polarised in the basal plane, extrapolated to pure MnCO₃, by fitting indices against composition, on natural crystals (assessed by Wayland, 1942).", "A measured frequency includes anharmonicity, which a harmonic one leaves out, and a mode that the measurement doesn't see can lie higher.", "A static permittivity can change greatly with temperature where a phonon is soft.", "An index that is measured with visible or near-infrared light lies above its long-wavelength limit, and the more so the nearer the light is to the gap.", "Measured: highest zone-centre phonon 1419 cm⁻¹ (rhodochrosite (calcite type), 300 K, Raman spectroscopy).", "Measured: refractive index 1.738 (calcite type, geometric mean of ordinary (twice) and extraordinary indices).", "Measured: size of the birefringence 0.218 (rhodochrosite, at 589 nm).", "Measured: size of the birefringence 0.214 (rhodochrosite).", "Measured: size of the birefringence 0.22 (rhodochrosite, at 589 nm).", "Measured: static permittivity 6.77 (rhodochrosite, natural mineral)."], "ground_state": {"method": "r²SCAN+U", "program": "dft", "energy_above_hull_meV_per_atom": 0, "magnetic_order": "antiferromagnetic"}, "notes_on_the_results": {"notes": ["Perturbation theory here doesn't take r²SCAN+U with spin, so the crystal was relaxed again in PBEsol+U, with a U of 3.9 eV on Mn. These results are for that crystal, and the structure that is given is the one from which it began. The new cell is 0.2% smaller, and its gap on the k-mesh is 4.03 eV.", "Of the 6.19 that the ions add to the mean permittivity, 1.58 comes from the vibration at 277 cm⁻¹ (kinetic energy 65% O and 29% Mn), 1.54 from that at 139 cm⁻¹ (61% O and 34% Mn) and 1.08 from that at 188 cm⁻¹ (77% Mn and 23% O). The polar vibrations' mean frequency, weighted by what each adds and taken over inverse squares, is 186 cm⁻¹.", "The lowest optical vibration's kinetic energy is 61% O and 34% Mn, and the highest one's 75% C and 25% O.", "The structure's symmetry forbids piezoelectricity."]}, "run_times": {"this_property": ["PBEsol+U single point, 2 runs (10 atoms, spin-polarised): 4 s (108 k-points) and 22 s (432 k-points) on 4 vCPUs.", "PBEsol+U relaxation (10 atoms, 108 k-points, spin-polarised, 4 steps): 19 s on 4 vCPUs (Intel Xeon).", "PBEsol+U single point with band energies (10 atoms, 432 k-points, bands at 141 k-points, spin-polarised): 5 s on 16 vCPUs (AMD EPYC).", "PBEsol+U single point with band energies (10 atoms, 432 k-points, bands at 40 k-points, spin-polarised): 12 s on 4 vCPUs (AMD EPYC).", "PBEsol+U DFPT Γ-point phonons, permittivity and Born charges with their ground state (10 atoms, 108 k-points, spin-polarised): 77 s on 16 vCPUs (AMD EPYC).", "Together these used 26 vCPU-minutes."]}}